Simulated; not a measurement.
{"formula": "KNaPrTaO5", "space_group": "P4/nmm", "property": "large polarons", "method": {"name": "r²SCAN, by Fröhlich's model and Feynman's solution of it, from the band masses, the Born charges and the vibrations at Γ", "program": "our DFT code", "known_error": "In our tests on six simple semiconductors and halides, the electrons' coupling lay within 20% of the value that follows from measurements in five (listed by Devreese, arXiv:cond-mat/0004497) and was half of it in CuCl (whose measured phonon we took from memory), and holes, edges of d or f bands and compounds of Pb, Bi or Po weren't tested; none of those tests used our PAW files with 4f in the core."}, "notes": ["Spin–orbit coupling is left out. Where an edge is made of the levels of Ta, other than s levels, it can change that carrier's mass severalfold, and the other values change with the mass.", "With 4f held in the core, the band edges are those of the other electrons, and the real crystal may have a 4f level between them.", "Masses are in electron masses, at the polar phonons' energy from each band edge, and α is the Fröhlich coupling. The model leaves out short-range forces, which can trap a carrier whatever its α.", "The remaining notes are on the crystal's structure and ground state.", "Pr is calculated as trivalent, with its 4f electrons held in the core, so their moment and levels are left out. Its PAW file is pslibrary's, regenerated with an added f projector that was set by agreement with VASP.", "Pr's filled 4f level can really lie above the anions' bands, and narrow the gap greatly.", "The gap in r²SCAN is usually too narrow, unless a real 4f level lies inside it.", "The ground state's values with spin–orbit coupling are our DFT code's without it, plus the changes that VASP finds in r²SCAN, since our DFT code can't add it with our PAW files that hold 4f electrons in the core."], "caution": "Some of these results are doubtful; see the notes after them.", "structure": {"origin_choice": 2, "cell": {"a": 5.771, "c": 8.261}, "sites": [["K", "2a", 0.75, 0.25, 0], ["Na", "2c", 0.25, 0.25, 0.2406], ["Pr", "2b", 0.75, 0.25, 0.5], ["Ta", "2c", 0.25, 0.25, 0.7447], ["O", "2c", 0.25, 0.25, 0.9672], ["O", "8j", 0.0209, 0.0209, 0.6745]], "relaxed_in": "r²SCAN", "starting_structure": "a calculated one from the Materials Project"}, "values": {"electron_frohlich_coupling": 3.8, "electron_polaron_binding_meV": 198, "electron_polaron_mass_m_e": 2.2, "hole_frohlich_coupling": 6.54, "hole_polaron_binding_meV": null, "hole_polaron_mass_m_e": null, "mean_longitudinal_polar_phonon_meV": 50}, "ground_state": {"method": "r²SCAN", "program": "our DFT code", "energy_above_hull_meV_per_atom": 0, "magnetic_order_without_4f_moments": "none"}, "notes_on_the_results": {"notes": ["ε∞ is 3.27 and ε₀ is 12.2, and 1/ε∞ − 1/ε₀, as a mean over directions, is 0.224. The longitudinal polar modes that screen most lie between 19 and 92 meV. One mean stands for them only roughly.", "Electrons, at Z: the conductivity mass is 0.91, and α uses ⟨√m⟩² = 0.93. Summed over the polar modes, α is 3.80, and with a mean phonon of 49 meV the length √(ħ/2mω) is 9.1 Å. The polaron is bound by 198 meV, and its mass is 2.2.", "Holes, at Γ: the conductivity mass is 2.0, and α uses ⟨√m⟩² = 2.5. Summed over the polar modes, α is 6.54, and with a mean phonon of 47 meV the length √(ħ/2mω) is 5.6 Å. The polaron is bound by 349 meV, and its mass is 150. With the band's anisotropy, the coupling is taken to add to the polaron's mass as α = 9.29 would in a round band. By direction and band, the masses run from about 1.2 to 30 or more, so one mass stands for them only roughly. The polaron's binding and mass count as no value, since so strongly coupled a carrier may well trap itself and hop, which a large polaron's model doesn't describe."]}, "run_times": {"this_property": ["Our DFT code, r²SCAN DFPT Γ-point phonons, permittivity and Born charges with their ground state (18 atoms, 36 k-points): 1.9 min on 16 vCPUs (AMD EPYC).", "Our DFT code, r²SCAN single point with band energies, 2 runs (18 atoms, 36 k-points, bands at 49 k-points): 5 to 9 s each on 16 vCPUs.", "Together these used 35 vCPU-minutes."]}}